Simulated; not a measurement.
{"formula": "C12H17NO3S", "space_group": "P-1", "property": "electric field gradients and quadrupole couplings", "method": {"name": "r²SCAN+rVV10", "program": "dft", "known_error": "In our tests on 74 crystals, 83 quadrupole couplings of various elements lay typically 10% from the measured ones, and within 25% four times in five, though small ones can be far off."}, "notes": ["The gradients are for atoms at rest. Vzz is the tensor's principal value of largest size. A coupling is the size of eQVzz/h, for the isotope's tabulated quadrupole moment Q (Stone, IAEA, INDC(NDS)-0833, 2021). A site's number counts its element's sites in the structure's order.", "Our tests had no ²H, and no ¹⁴N in a molecule. Where water or a CH₃, NH₃ or NH₄ group turns, a measured coupling is an average, and can be far smaller.", "The remaining notes are on the crystal's structure and ground state.", "In a crystal of molecules, the gap in r²SCAN+rVV10 was typically 35 to 45% narrower than by G₀W₀ in our tests."], "caution": "Some of these results are doubtful; see the notes after them.", "structure": {"cell": {"a": 8.002, "b": 9.281, "c": 9.407, "alpha": 85.17, "beta": 72.47, "gamma": 64.83}, "sites": [["C", "2i", -0.0007, 0.3884, 0.207], ["C", "2i", -0.0027, 0.799, 0.5449], ["C", "2i", 0.1389, 0.2641, 0.4043], ["C", "2i", 0.1379, 0.3562, 0.2796], ["C", "2i", 0.1367, 0.6744, 0.74], ["C", "2i", 0.1363, 0.7689, 0.6169], ["C", "2i", 0.1792, 0.1516, 0.7919], ["C", "2i", 0.2675, 0.92, 0.124], ["C", "2i", 0.3972, 0.0951, 0.7402], ["C", "2i", 0.454, 0.331, 0.6818], ["C", "2i", 0.4805, 0.8084, 0.0903], ["C", "2i", 0.4819, 0.5469, 0.2844], ["H", "2i", -0.0049, 0.8724, 0.4489], ["H", "2i", -0.0033, 0.4619, 0.1113], ["H", "2i", 0.1096, 0.2552, 0.7323], ["H", "2i", 0.1202, 0.1853, 0.9111], ["H", "2i", 0.143, 0.0554, 0.7727], ["H", "2i", 0.1807, 0.8684, 0.2047], ["H", "2i", 0.2459, 0.2435, 0.4612], ["H", "2i", 0.223, 0.9379, 0.0229], ["H", "2i", 0.2462, 0.4022, 0.2381], ["H", "2i", 0.2363, 0.0354, 0.1712], ["H", "2i", 0.2446, 0.8156, 0.5788], ["H", "2i", 0.3774, 0.5896, 0.2208], ["H", "2i", 0.4261, 0.5002, 0.3898], ["H", "2i", 0.4299, 0.1441, 0.9931], ["H", "2i", 0.4534, 0.0693, 0.6196], ["H", "2i", 0.4669, -0.0141, 0.7932], ["H", "2i", 0.5117, 0.6936, 0.0433], ["O", "2i", 0.2577, 0.5785, 0.975], ["O", "2i", 0.387, 0.7506, 0.8021], ["O", "2i", 0.4035, 0.3423, 0.5679], ["N", "2i", 0.4546, 0.2142, 0.7765], ["S", "2i", 0.322, 0.6248, 0.8244]], "relaxed_in": "r²SCAN+rVV10", "starting_structure": "a measured one from the Crystallography Open Database"}, "values": {"sites": {"C1": {"Vzz_1e21_V_per_m2": 3.25, "asymmetry": 0.2}, "C2": {"Vzz_1e21_V_per_m2": 2.89, "asymmetry": 0.15}, "C3": {"Vzz_1e21_V_per_m2": 3.8, "asymmetry": 0.1}, "C4": {"Vzz_1e21_V_per_m2": 3.21, "asymmetry": 0.06}, "C5": {"Vzz_1e21_V_per_m2": -2.14, "asymmetry": 0.24}, "C6": {"Vzz_1e21_V_per_m2": 3.16, "asymmetry": 0.2}, "C7": {"Vzz_1e21_V_per_m2": 0.72, "asymmetry": 0.17}, "C8": {"Vzz_1e21_V_per_m2": 0.73, "asymmetry": 0.62}, "C9": {"Vzz_1e21_V_per_m2": 3.15, "asymmetry": 0.29}, "C10": {"Vzz_1e21_V_per_m2": 2.74, "asymmetry": 0.34}, "C11": {"Vzz_1e21_V_per_m2": 3.28, "asymmetry": 0.33}, "C12": {"Vzz_1e21_V_per_m2": 2.03, "asymmetry": 0.84}, "H1": {"Vzz_1e21_V_per_m2": 2.88, "asymmetry": 0.06, "isotope": "2H", "quadrupole_coupling_size_MHz": 0.199, "highest_NQR_line_MHz": 0.152}, "H2": {"Vzz_1e21_V_per_m2": 2.89, "asymmetry": 0.04, "isotope": "2H", "quadrupole_coupling_size_MHz": 0.2, "highest_NQR_line_MHz": 0.152}, "H3": {"Vzz_1e21_V_per_m2": 2.79, "asymmetry": 0.01, "isotope": "2H", "quadrupole_coupling_size_MHz": 0.193, "highest_NQR_line_MHz": 0.145}, "H4": {"Vzz_1e21_V_per_m2": 2.8, "asymmetry": 0.02, "isotope": "2H", "quadrupole_coupling_size_MHz": 0.193, "highest_NQR_line_MHz": 0.146}, "H5": {"Vzz_1e21_V_per_m2": 2.81, "asymmetry": 0.02, "isotope": "2H", "quadrupole_coupling_size_MHz": 0.194, "highest_NQR_line_MHz": 0.147}, "H6": {"Vzz_1e21_V_per_m2": 2.83, "asymmetry": 0.04, "isotope": "2H", "quadrupole_coupling_size_MHz": 0.195, "highest_NQR_line_MHz": 0.149}, "H7": {"Vzz_1e21_V_per_m2": 2.73, "asymmetry": 0.05, "isotope": "2H", "quadrupole_coupling_size_MHz": 0.189, "highest_NQR_line_MHz": 0.144}, "H8": {"Vzz_1e21_V_per_m2": 2.81, "asymmetry": 0.02, "isotope": "2H", "quadrupole_coupling_size_MHz": 0.194, "highest_NQR_line_MHz": 0.147}, "H9": {"Vzz_1e21_V_per_m2": 2.92, "asymmetry": 0.05, "isotope": "2H", "quadrupole_coupling_size_MHz": 0.202, "highest_NQR_line_MHz": 0.154}, "H10": {"Vzz_1e21_V_per_m2": 2.79, "asymmetry": 0.03, "isotope": "2H", "quadrupole_coupling_size_MHz": 0.193, "highest_NQR_line_MHz": 0.146}, "H11": {"Vzz_1e21_V_per_m2": 2.83, "asymmetry": 0.06, "isotope": "2H", "quadrupole_coupling_size_MHz": 0.195, "highest_NQR_line_MHz": 0.149}, "H12": {"Vzz_1e21_V_per_m2": 2.68, "asymmetry": 0.03, "isotope": "2H", "quadrupole_coupling_size_MHz": 0.185, "highest_NQR_line_MHz": 0.14}, "H13": {"Vzz_1e21_V_per_m2": 2.46, "asymmetry": 0.03, "isotope": "2H", "quadrupole_coupling_size_MHz": 0.17, "highest_NQR_line_MHz": 0.128}, "H14": {"Vzz_1e21_V_per_m2": 2.71, "asymmetry": 0.07, "isotope": "2H", "quadrupole_coupling_size_MHz": 0.188, "highest_NQR_line_MHz": 0.144}, "H15": {"Vzz_1e21_V_per_m2": 2.74, "asymmetry": 0.07, "isotope": "2H", "quadrupole_coupling_size_MHz": 0.189, "highest_NQR_line_MHz": 0.145}, "H16": {"Vzz_1e21_V_per_m2": 2.72, "asymmetry": 0.06, "isotope": "2H", "quadrupole_coupling_size_MHz": 0.188, "highest_NQR_line_MHz": 0.144}, "H17": {"Vzz_1e21_V_per_m2": 2.73, "asymmetry": 0.06, "isotope": "2H", "quadrupole_coupling_size_MHz": 0.188, "highest_NQR_line_MHz": 0.144}, "O1": {"Vzz_1e21_V_per_m2": 12.1, "asymmetry": 0.17, "isotope": "17O", "quadrupole_coupling_size_MHz": 7.52, "highest_NQR_line_MHz": 2.24}, "O2": {"Vzz_1e21_V_per_m2": 12.1, "asymmetry": 0.09, "isotope": "17O", "quadrupole_coupling_size_MHz": 7.47, "highest_NQR_line_MHz": 2.24}, "O3": {"Vzz_1e21_V_per_m2": -14.4, "asymmetry": 0.34, "isotope": "17O", "quadrupole_coupling_size_MHz": 8.92, "highest_NQR_line_MHz": 2.62}, "N": {"Vzz_1e21_V_per_m2": -7.91, "asymmetry": 0.03, "Vzz_axis": "at 89° to its shortest bond (to C)", "isotope": "14N", "quadrupole_coupling_size_MHz": 3.91, "highest_NQR_line_MHz": 2.96}, "S": {"Vzz_1e21_V_per_m2": -1.09, "asymmetry": 0.45, "isotope": "33S", "quadrupole_coupling_size_MHz": 1.83, "highest_NQR_line_MHz": 0.946}}}, "ground_state": {"method": "r²SCAN+rVV10", "program": "dft", "energy_above_hull_meV_per_atom": 169, "magnetic_order": "none"}, "notes_on_the_results": {"notes": ["By Löwdin's projections, N's p orbital along the axis of Vzz holds 1.56 electrons, and the two across it 1.18 each on average. These counts move charge from anions to cations, so they compare only between sites with like neighbours, and to about 0.03 electron. In our tests such counts followed large changes of a gradient, but not always those of about 10%.", "Where the asymmetry is near 1, Vzz's sign and axis say little.", "The remaining notes are on the crystal's structure and ground state.", "Its volume ends 8% smaller than in the measured structure from which it began. The calculation leaves out thermal and zero-point expansion."]}, "run_times": {"this_property": ["r²SCAN+rVV10 single point with electric field gradients (68 atoms, 75 k-points): 23 s on 16 vCPUs (AMD EPYC).", "r²SCAN+rVV10 single point (68 atoms, 75 k-points): 39 s on 16 vCPUs (AMD EPYC).", "Together these used 17 vCPU-minutes."]}}